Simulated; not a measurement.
{"series": "Reduction of Cu(II) with n × hydroxylamine, at a net charge of +2, to Cu(I), with no proton", "what_changes": "the number of ligands, n", "about": "These values are gathered from the members' own records, and the series may have further members that aren't given here. A pair of members is compared in the methods that have both. The methods disagree on it if two put it in opposite orders, each by more than any stated margin, and it's otherwise too close to tell if one is within that margin. Signs are counted likewise. A percentage is null where the mean size is within the margin. Agreement between methods doesn't show that they're right.", "quantities": [{"quantity": "standard potential against the hydrogen electrode, in V, with 12 outer waters", "methods_and_checks": ["Single points in def2-TZVPD and SMD water, with any CCSD(T) in a local approximation (DLPNO) and near its basis limit, on B3LYP-D4's structures and vibrations of the lowest forms that a learned potential proposed, at 25 °C. Any CCSD(T) has ωB97M-V's outer waters. All methods share their arrangements, which scatter by about 6 kJ/mol a solute, so small differences between members may be chance. Against 76 potentials that were measured, or follow from measured constants, ωB97M-V's values with 12 outer waters were 0.20 V off on average (34% of their mean size), with a mean error of +0.12. The other methods' average misses were: PBE0-D3(BJ) 0.19, r²SCAN-D4 0.31, CCSD(T) 0.08 (on 12). Between like-charged cases that differ only in the ion or the ligand, the 104 changes were off by 35% of their measured mean size, and 96% of the 83 of 0.2 V or more had the right sign. Within one oxidation state, the 46 changes were off by 14% of their measured mean size, and 100% of the 35 of 0.2 V or more had the right sign. The check of ωB97M-V, whose marks were 0.3 V, 50% and 85%, was passed."], "members": [{"member": "n = 1", "note": "[Cu(NH₂OH)(H₂O)₅]²⁺ + e⁻ ⇌ [Cu(NH₂OH)(H₂O)₃]⁺ + 2 H₂O.", "ωB97M-V": 0.29, "PBE0-D3(BJ)": 0.38, "r²SCAN-D4": 0.11}, {"member": "n = 2", "note": "[Cu(NH₂OH)₂(H₂O)₄]²⁺ + e⁻ ⇌ [Cu(NH₂OH)₂]⁺ + 4 H₂O.", "ωB97M-V": 0.23, "PBE0-D3(BJ)": 0.37, "r²SCAN-D4": 0.11}, {"member": "n = 3", "note": "[Cu(NH₂OH)₃(H₂O)₃]²⁺ + e⁻ ⇌ [Cu(NH₂OH)₃]⁺ + 3 H₂O. Its record lists a doubt.", "ωB97M-V": 0.06, "PBE0-D3(BJ)": 0.1, "r²SCAN-D4": -0.14}], "agreement": {"margin": 0.05, "all methods": {"on_each_member's_sign": {"agree": 2, "disagree": 1}, "on_each_pair's_order": {"agree": 2, "disagree": 0, "too_close_to_tell": 1}}, "PBE0-D3(BJ) against ωB97M-V": {"on_each_member's_sign": {"agree": 3, "disagree": 0}, "on_each_pair's_order": {"agree": 2, "disagree": 0, "too_close_to_tell": 1}, "mean_difference": 0.09, "mean_absolute_difference_as_percent_of_the_mean_size": 46.6, "mean_absolute_difference_in_changes_between_members_as_percent_of_their_mean_size": 43.5}, "r²SCAN-D4 against ωB97M-V": {"on_each_member's_sign": {"agree": 2, "disagree": 1}, "on_each_pair's_order": {"agree": 2, "disagree": 0, "too_close_to_tell": 1}, "mean_difference": -0.167, "mean_absolute_difference_as_percent_of_the_mean_size": 86.2, "mean_absolute_difference_in_changes_between_members_as_percent_of_their_mean_size": 34.8}}}, {"quantity": "standard potential against the hydrogen electrode, in V, with no outer waters", "methods_and_checks": ["Single points in def2-TZVPD and SMD water, with any CCSD(T) in a local approximation (DLPNO) and near its basis limit, on B3LYP-D4's structures and vibrations of the lowest forms that a learned potential proposed, at 25 °C. Each species' form was chosen by ωB97M-V, allowing for outer waters, and so needn't be its lowest without them, or in another method. Against 76 potentials that were measured, or follow from measured constants, ωB97M-V's values with no outer waters were 0.47 V off on average (83% of their mean size), with a mean error of +0.43. The other methods' average misses were: PBE0-D3(BJ) 0.36, r²SCAN-D4 0.27, LC-ωPBE-D3(BJ) 0.44, CCSD(T) 0.29 (on 12). Between like-charged cases that differ only in the ion or the ligand, the 104 changes were off by 29% of their measured mean size, and 99% of the 83 of 0.2 V or more had the right sign. Within one oxidation state, the 46 changes were off by 18% of their measured mean size, and 100% of the 35 of 0.2 V or more had the right sign. The check of ωB97M-V, whose marks were 0.3 V, 50% and 85%, was missed."], "members": [{"member": "n = 1", "note": "[Cu(NH₂OH)(H₂O)₅]²⁺ + e⁻ ⇌ [Cu(NH₂OH)(H₂O)₃]⁺ + 2 H₂O.", "ωB97M-V": 0.72, "PBE0-D3(BJ)": 0.52, "r²SCAN-D4": 0.33, "LC-ωPBE-D3(BJ)": 0.76}, {"member": "n = 2", "note": "[Cu(NH₂OH)₂(H₂O)₄]²⁺ + e⁻ ⇌ [Cu(NH₂OH)₂(H₂O)]⁺ + 3 H₂O.", "ωB97M-V": 0.77, "PBE0-D3(BJ)": 0.57, "r²SCAN-D4": 0.32, "LC-ωPBE-D3(BJ)": 0.83}, {"member": "n = 3", "note": "[Cu(NH₂OH)₃(H₂O)₃]²⁺ + e⁻ ⇌ [Cu(NH₂OH)₃]⁺ + 3 H₂O. Its record lists a doubt.", "ωB97M-V": 0.66, "PBE0-D3(BJ)": 0.4, "r²SCAN-D4": 0.16, "LC-ωPBE-D3(BJ)": 0.69}], "agreement": {"margin": 0.05, "all methods": {"on_each_member's_sign": {"agree": 3, "disagree": 0}, "on_each_pair's_order": {"agree": 2, "disagree": 0, "too_close_to_tell": 1}}, "PBE0-D3(BJ) against ωB97M-V": {"on_each_member's_sign": {"agree": 3, "disagree": 0}, "on_each_pair's_order": {"agree": 2, "disagree": 0, "too_close_to_tell": 1}, "mean_difference": -0.22, "mean_absolute_difference_as_percent_of_the_mean_size": 30.7, "mean_absolute_difference_in_changes_between_members_as_percent_of_their_mean_size": 54.5}, "r²SCAN-D4 against ωB97M-V": {"on_each_member's_sign": {"agree": 3, "disagree": 0}, "on_each_pair's_order": {"agree": 2, "disagree": 0, "too_close_to_tell": 1}, "mean_difference": -0.447, "mean_absolute_difference_as_percent_of_the_mean_size": 62.3, "mean_absolute_difference_in_changes_between_members_as_percent_of_their_mean_size": 100.0}, "LC-ωPBE-D3(BJ) against ωB97M-V": {"on_each_member's_sign": {"agree": 3, "disagree": 0}, "on_each_pair's_order": {"agree": 2, "disagree": 0, "too_close_to_tell": 1}, "mean_difference": 0.0433, "mean_absolute_difference_as_percent_of_the_mean_size": 6.0, "mean_absolute_difference_in_changes_between_members_as_percent_of_their_mean_size": 27.3}}}]}